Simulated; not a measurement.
{"formula": "SrMgP3O2N5", "space_group": "P2_1/c", "property": "point defect", "of": {"defect": "interstitial H"}, "method": {"name": "r²SCAN supercell at one k-point, searched from several starting structures in PBEsol, corrected for its size, and set against HSE06's band edges", "program": "VASP 6.6.1, with our DFT code for the band edges and the permittivity, and pydefect 0.10.1 for the correction", "known_error": "Hydrogen's levels were 0.07 eV from measured ones on average in eight semiconductors, though in wide gaps it came out deep where a shallow state is also seen; formation energies were 0.5 eV off for Schottky and Frenkel pairs, nearly all in halides, and a like calculation of neutral oxygen vacancies was 0.8 eV off."}, "notes": ["Charges from +1 to −1 were calculated, in a supercell of 96 atoms whose images lie 9.6 Å apart. There, at one mean-value k-point, away from Γ, VASP relaxed 13 defect structures with PBEsol, and then, with r²SCAN, the best at each charge that the defect held. A relaxation stops, often at its first step in the second functional, once it is predicted to gain under 4 meV more in the first or 8 meV in the second, and that gain is counted. One that runs out of steps may have up to 50 meV left. The size correction (after Kumagai and Oba) uses a static permittivity of 9.3 to 10.6 by axis.", "Only its likeliest places were calculated, so a lower one may have been missed. Only the nearest neighbours are listed, so longer bonds may be left out. HSE06 often makes so wide a gap too narrow, by a few tenths of an eV or, in the widest, by over 2 eV, so levels may lie further from one edge or both than is given, and one just inside the true gap may be missed. The edges' error also passes into the formation energies of charged states, and of those with a shallow or localised carrier.", "The remaining notes are on the crystal's structure and ground state.", "The gap in r²SCAN is typically 20 to 30% too narrow, by our tests."], "structure": {"cell": {"a": 6.942, "b": 6.622, "c": 13.954, "beta": 118.42}, "sites": [["Sr", "4e", 0.0188, 0.2457, 0.3935], ["Mg", "4e", 0.4797, 0.0065, 0.115], ["P", "4e", 0.2242, 0.2406, 0.7102], ["P", "4e", 0.2408, 0.7245, 0.9116], ["P", "4e", 0.4366, 0.5172, 0.1195], ["O", "4e", 0.2125, 0.0917, 0.1298], ["O", "4e", 0.2788, 0.55, 0.4502], ["N", "4e", 0.0142, 0.6997, 0.7992], ["N", "4e", 0.2295, 0.5822, 0.0029], ["N", "4e", 0.3243, 0.0239, 0.6971], ["N", "4e", 0.3911, 0.2046, 0.3381], ["N", "4e", 0.4478, 0.6889, 0.8898]], "relaxed_in": "r²SCAN", "starting_structure": "a calculated one from the Materials Project"}, "values": {"host_band_gap_eV": 5.62, "stable_charges": [1, -1], "transition_levels": [{"charges": "+1/-1", "above_valence_band_eV": 3.14, "below_conduction_band_eV": 2.48}], "formation_energy_with_fermi_level_at_valence_band_top_eV": {"+1": -0.72, "0": 3.38, "-1": 5.55}, "formation_energy_with_fermi_level_in_mid_gap_eV": 2.09, "growth_for_these_energies": {"favours_the_defect": "most", "chemical_potentials_from_elements_at_0_K_eV": {"H": -0.71}, "in_equilibrium_with": ["H₂ gas at 1000 K and 1 bar"]}}, "ground_state": {"method": "r²SCAN", "program": "our DFT code", "energy_above_hull_meV_per_atom": 0, "magnetic_order": "none"}, "notes_on_the_results": {"notes": ["Aligned by the mean electrostatic potential, HSE06's valence-band top lies 0.65 eV below r²SCAN's, and its conduction-band bottom 0.20 eV above r²SCAN's, whose gap is 4.77 eV with the supercell's settings. Unless it is said below, a deep level stays put while those edges move, so its depth changes by that edge's shift.", "The level (+1/−1) takes more than one electron at once (negative U), and there the charge 0 lies 0.96 eV higher.", "At a charge of +1, it has 1 N at 1.05 Å. At a charge of −1, it has 1 P at 1.47 Å.", "H₂ is taken as no richer than at 1000 K and 1 bar, and all else is at 0 K. Steam and hydrogen's other gaseous compounds are counted only as solids at 0 K, so in a crystal that hydrogen reduces easily the true formation energy is higher. With the Fermi level less than 0.72 eV above the valence-band top, or less than 0.06 eV below the conduction-band bottom, its energy is below zero, so it would form until it had pushed the Fermi level back."]}, "run_times": {"this_property": ["Our DFT code, r²SCAN single point (48 atoms, 18 k-points): 12 s on 16 vCPUs (Intel Xeon).", "Our DFT code, HSE06 single point with band energies (48 atoms, 8 k-points, bands at 1 k-point): 92 s on 16 vCPUs (AMD EPYC).", "Our DFT code, r²SCAN single point with band energies (48 atoms, 36 k-points, bands at 4 k-points): 18 s on 16 vCPUs (Intel Xeon).", "Our DFT code, r²SCAN DFPT Γ-point phonons, permittivity and Born charges with their ground state (48 atoms, 18 k-points, further k-points of its own for the field's response): 2.3 min on 16 vCPUs (AMD EPYC).", "pydefect, finite-size charge corrections, 13 runs: 2 s each on 4 vCPUs (AMD EPYC), summing to 26 s.", "Its runs, timed or not, include those on the perfect crystal, and any on an element, but not those behind its hull of competing phases."]}}